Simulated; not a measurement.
{"film": "amorphous In–Ga–Zn oxide (In:Ga:Zn = 3:1:1)", "defect": "an oxygen vacancy", "method": "Plane-wave PAW DFT in VASP 6.6.1, with the potentials In_d, Ga_d_GW, Zn, O and H, at 450 eV, in a periodic amorphous cell of about 72 metal atoms, made self-consistent at the one k-point (¼, ¼, ¼). Each run begins with a rough one in PBEsol, which in a charged cell gives a BRMIX warning, as it starts from neutral atoms. Every run is a single point at a structure that r²SCAN relaxed in our DFT code, in a cell that a learned potential had quenched. A defect's structure is a minimum from a search about one site. It needn't be the lowest there, nor its charge the stable one. The cell has one defect for about 100 O, and a uniform background cancels any charge. Its O are matched to the perfect film's by the least movement, which also names any vacant site, and a distance from the defect is from the nearest of that site and its H. r²SCAN and LAK are meta-GGAs, and HSE06 is a screened hybrid. A quadrupole coupling, as NMR sees it, is C_Q = eQV_zz/h, where V_zz is the largest principal value in size of the electric field gradient at the nucleus, with the atoms at rest and no spin. η is that tensor's asymmetry, from 0 to 1, and near 1 the sign of C_Q means little. Q is 2.85783 for ²H, −25.58 for ¹⁷O, 772 for ¹¹⁵In, 107 for ⁷¹Ga and 122 for ⁶⁷Zn, in mb (Pyykkö, Mol. Phys. 116, 1328, 2018), the last good to 8%. The cores are frozen, so their polarisation is left out. The atoms described are any H, any hydroxyl's O, the nearest metal to any H on metal and, where electrons are trapped, the nearby metal or pair of metals whose spheres gain most s electrons in r²SCAN. Beside an H, those must also match the metals that hold the electrons in our DFT code. If that leaves no O or no metal, the most changed one is added, which is that within 4 Å whose 1s level the defect moves most, up or down. In, Ga and Zn count as bonded to O within 2.65, 2.35 and 2.5 Å, and to H within 2.45, 2.2 and 2.25, and H to O within 1.3.", "film's_making": "The film is modelled by 8 cubic, periodic and stoichiometric cells of 168 atoms, with no surface and no hydrogen of their own. A learned potential cooled each from a melt, at 10 K/ps from 1,900 to 700 K, at no pressure. r²SCAN relaxed the cells to zero pressure, though a cube keeps a shear stress of about 1 GPa, and aged them: it put a vacancy (neutral, and +2) or a proton at each O, or a hydride beside each metal atom, relaxed, undid that and relaxed again, and kept any form that was over 0.04 eV lower with no O–O or metal–metal bond. A wider search can still find lower ones. A sputtered or ALD film isn't made so, and its structure may differ.", "known_errors": "Against PySCF's r²SCAN with all electrons in 11 small molecules, the gradients at In, Ga and Zn were on average 10 to 12% too small with the usual potentials, and 2 to 4% with semicore ones, which free the next s and p shells. With either they were about 4% too small at O, and 3% too large at H. In four cells of amorphous InGaZnO₄, semicore potentials raised In's by 10%, Ga's by 9% and Zn's by 4%. No value here is corrected for that. In five defects' cells with the usual potentials, a cutoff of 600 eV or four k-points moved an element's in r²SCAN by under 1% on average. No larger cell was tried, and no second code has repeated a film.", "lab_check": "Against seven measured couplings of Zn, Ga and O in crystalline oxides and hydroxides, r²SCAN's median miss was 20%, which misses our bar of 15%, LAK's 20% and HSE06's 18%. r²SCAN's were 20 to 26% too small at three Ga, 43% at the one Zn, and up to 17% too large at three O. With semicore potentials, which we tried afterwards, its median miss was 18%. We found none at In or H, or in a film.", "series": "Quadrupole couplings: oxygen vacancies in amorphous In–Ga–Zn oxide (In:Ga:Zn = 3:1:1)", "cell": {"name": "cell 4, site 114", "atoms_with_no_defect": "In42 Ga14 Zn14 O98", "side_Å": 13.01, "film's_density_g/cm³": 6.27}, "charge": "+2", "metals_about_the_vacant_site_in_the_perfect_film": "In2Zn", "atoms_within_4_Å_of_the_defect_or_described_below,_by_their_numbers_in_this_cell,_xyz_in_Å": "the vacant site: 0.00 0.00 0.00; In 25: -2.30 1.19 -0.15; In 5: 1.65 -1.02 -1.76; O 81: -2.10 0.15 1.70; O 71: 0.33 0.02 2.77; Zn 66: -1.05 -1.28 2.38; O 88: 1.54 -2.47 -0.27; O 70: -1.47 1.66 -1.97; O 129: -1.63 -2.37 -0.76; Ga 46: -0.16 -3.07 0.03; O 130: 1.41 0.75 -2.73; O 126: 3.31 -0.40 -0.61; In 28: -0.95 1.70 2.86; O 156: -1.81 2.78 1.17; O 120: 2.83 0.94 1.93; O 117: 0.24 -1.86 -3.02; O 72: -0.40 -3.02 1.91; In 18: 1.66 2.65 -1.93; Zn 58: -1.66 -2.00 -2.72; O 83: 1.17 3.60 -0.16; Ga 43: 2.08 -0.26 3.17", "about_this_form": ["The film doesn't go back once this defect is undone, so its changes include a lasting rearrangement."], "nuclei": [{"nucleus": "¹⁷O of atom 71", "is": "the most changed O within 4 Å", "neighbours_(and_how_many_O_each_metal_has)": "Ga at 1.82 Å (5 O), Zn at 1.93 Å (4 O), In at 2.11 Å (5 O)", "from_the_defect_Å": 2.78, "in_the_perfect_film": "Ga at 1.85 Å (4 O), Zn at 1.95 Å (4 O), In at 2.24 Å (6 O), In at 2.30 Å (5 O)", "moved_from_there_Å": 1.34, "in_the_perfect_film_in_r²SCAN": {"C_Q_MHz": -3.16, "η": 0.82}, "C_Q_MHz": {"r²SCAN": 4.98, "LAK": 4.56, "HSE06": 5.18}, "η": {"r²SCAN": 0.66, "LAK": 0.69, "HSE06": 0.68}}, {"nucleus": "¹¹⁵In of atom 25", "is": "the most changed metal within 4 Å", "neighbours": "O at 2.06, 2.08, 2.12, 2.12 and 2.62 Å; nearest metal Zn at 3.00 Å", "from_the_defect_Å": 2.59, "in_the_perfect_film": "O at 2.09, 2.10, 2.11, 2.14 and 2.36 Å; nearest metal Zn at 3.02 Å", "moved_from_there_Å": 0.5, "in_the_perfect_film_in_r²SCAN": {"C_Q_MHz": 124, "η": 0.62}, "C_Q_MHz": {"r²SCAN": 427, "LAK": 420, "HSE06": 450}, "η": {"r²SCAN": 0.27, "LAK": 0.27, "HSE06": 0.27}}], "other_atoms_within_4_Å": {"columns": "the atom (and its neighbours), its distance from the defect in Å, C_Q in MHz in the perfect film in r²SCAN, the same here in r²SCAN, LAK and HSE06, and η here in r²SCAN", "rows": ["In 5 (5 O) 2.63 132 414 409 434 0.14", "O 81 (In2Zn2) 2.70 -4.78 3.04 2.76 3.20 0.19", "Zn 66 (4 O) 2.89 -18.1 -19.6 -19.8 -20.7 0.64", "O 88 (In2Ga) 2.93 3.55 4.74 4.29 5.02 0.48", "O 70 (In3Zn) 2.96 2.40 -3.04 -2.87 -3.21 0.89", "O 129 (GaZn2) 2.97 4.50 -4.36 -4.12 -4.54 0.93", "Ga 46 (4 O) 3.08 -17.8 -15.7 -15.9 -16.8 0.10", "O 130 (In3Zn) 3.16 -1.30 1.40 1.33 1.46 0.43", "O 126 (In4) 3.39 1.98 1.68 1.51 1.73 0.03", "In 28 (5 O) 3.46 -286 214 211 224 0.76", "O 156 (In2Zn2) 3.52 2.42 3.13 2.94 3.28 0.85", "O 120 (In2Ga) 3.55 4.79 5.50 5.00 5.78 0.44", "O 117 (In2Zn) 3.55 5.05 5.07 4.71 5.32 0.66", "O 72 (InGaZn2) 3.59 -1.67 -1.81 -1.74 1.91 0.99", "In 18 (5 O) 3.67 328 312 306 328 0.59", "Zn 58 (4 O) 3.76 21.0 -20.6 -20.9 -21.5 0.98", "O 83 (In2Zn) 3.79 4.79 4.56 4.10 4.85 0.71", "Ga 43 (5 O, was 4 O) 3.80 24.4 16.2 16.3 16.7 0.72"]}, "run_times": ["r²SCAN ground state, with core levels and field gradients, in VASP, 2 runs (167 to 168 atoms): 842 to 895 s each on 16 vCPUs (AMD EPYC).", "LAK ground state, with core levels and field gradients, in VASP (167 atoms): 671 s on 16 vCPUs (Intel Xeon).", "HSE06 ground state, with core levels and field gradients, in VASP (167 atoms): 3,246 s on 16 vCPUs (Intel Xeon)."]}